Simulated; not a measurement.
{"formula": "CsRb3H4", "space_group": "I4/mmm", "property": "orbital make-up of the electronic states", "method": {"name": "r²SCAN+rVV10, with Löwdin's projections of the states", "program": "our DFT code", "known_error": "In our tests on 61 crystals, our DFT code and VASP agreed within 0.05 eV on a centre and 1 point on a share nine times in ten, but another choice of orbitals often changes a share by 10 to 60% of itself, and typically moves a centre by 0.1 eV, or by 0.3 for an early metal's d and 0.7 for a metal's p."}, "notes": ["Our DFT code projects the states on free atoms' orbitals, made orthogonal by Löwdin's method, and our own script averages over energy, so counts and shares are approximate.", "A shell's centre is the mean energy of the middle 80% of its filled states, over all its element's atoms, and its marks are the means around their 10% and 90% points. Its count includes its share of the bonds, so a formally empty shell has one too.", "Energies are from the valence-band top, and states are counted down to −12 eV, or −17 for Cs 5p and Rb 4p. A shell may have gaps between its marks, so its centre is a mean and needn't be a level. Weight in a distant band can pull a mark far out, and the centre too.", "The shares of the highest filled and the lowest empty state are means over any states that are degenerate with them. Those within 0.3 eV can differ, since a flatter band nearby can outweigh that state.", "The empty d shell of Cs isn't projected on, so the other atoms' shares take in part of that weight.", "These states are calculated without spin–orbit coupling, which would split Cs 5p and Rb 4p.", "The remaining notes are on the crystal's structure and ground state.", "The gap in r²SCAN+rVV10 is typically 20 to 30% too narrow, by our tests."], "caution": "Some of these results are doubtful; see the notes after them.", "values": {"filled_shells": {"Cs 5p": {"electrons_per_atom": 6.0, "centre_eV": -8.16, "lower_mark_eV": -8.2, "upper_mark_eV": -8.1}, "Rb 4p": {"electrons_per_atom": 6.0, "centre_eV": -10.81, "lower_mark_eV": -11.0, "upper_mark_eV": -10.6}, "H 1s": {"electrons_per_atom": 1.6, "centre_eV": -0.66, "lower_mark_eV": -1.2, "upper_mark_eV": -0.3}}, "shares_within_0.3_eV_of_the_valence_band_top_percent": {"H 1s": 89, "the rest": 11}, "shares_within_0.3_eV_of_the_conduction_band_bottom_percent": {"H 1s": 3, "the rest": 97}, "shares_of_the_highest_filled_state_percent": {"H 1s": 93, "the rest": 7}, "shares_of_the_lowest_empty_state_percent": {"the rest": 100}}, "structure": {"cell": {"a": 6.053, "c": 12.063}, "sites": [["Cs", "2a", 0, 0, 0], ["Rb", "2b", 0, 0, 0.5], ["Rb", "4d", 0, 0.5, 0.25], ["H", "4c", 0, 0.5, 0], ["H", "4e", 0, 0, 0.2601]], "relaxed_in": "r²SCAN+rVV10", "starting_structure": "a calculated one from the Alexandria database"}, "ground_state": {"method": "r²SCAN+rVV10", "program": "our DFT code", "energy_above_hull_meV_per_atom": 10, "magnetic_order": "none"}, "notes_on_the_results": {"notes": ["The highest energy at which Cs 5p holds most of the states is −8.05 eV, and the next band begins 6.10 eV above that. The highest energy at which Rb 4p holds most of the states is −10.55 eV, and the next band begins 2.35 eV above that.", "The rest of the states lies in shells that aren't named, such as most elements' outer s, or in no orbital, as between the atoms. At the conduction-band bottom it is so large that the named shells are a poor description. Most metals' empty p shells aren't projected on, so their neighbours' counts and shares take in part of that weight."]}, "run_times": {"this_property": ["Our DFT code, r²SCAN+rVV10 single point with density of states (8 atoms, 5×5×5 k-mesh, 10×10×10 k-mesh for the density of states): 12 s on 16 vCPUs (Intel Xeon)."]}}